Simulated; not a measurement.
{"material": "Pm-3m Ti₃InN(100) on I4/mcm Ni₂B(110)", "family": "joints between two conductors", "design": {"substrate": "Ni2B", "film": "Ti3InN", "fit": 1}, "method": "One abrupt interface between two stoichiometric slabs in vacuum, at 0 K, with the film strained to the substrate. Indices are on the axes of each space group's standard setting. Each crystal was relaxed beforehand in r²SCAN+rVV10 in VASP. The learned potential PET-MAD ranked its faces and endings, and with D3 chose the arrangement, and but for magnetic metals and some other magnets set the film's thinning and inner displacements and each slab's far face, which DFT holds as they are. r²SCAN+rVV10 in our DFT code (PAW, 480 eV, dipole correction) relaxed up to 6 Å on each side of the interface, and the same atoms of each slab alone, for up to three pairs of endings. The values are those of the pair with the highest work of separation less the cost of its two cuts, which is the potential's less what the bare slabs gain in DFT.", "check_against_measurements": {"summary": "The works were compared with published values for 30 pairs. The 6 pairs of solid elements, whose values rest on estimated surface energies, were 0.27 J/m² off (root mean square), but the 24 of a metal on a carbide, nitride or boride, mostly measured as liquid drops and then raised by 28% (the median by which the solid metals' calculated surface energies exceed their liquids' measured surface tensions), were 1.3 J/m² too high on average, and their differences hardly beat predicting none (1.15 against 1.26 J/m²). The work functions of 41 faces, nearly all of elements, were 0.31 eV off, and 0.11 eV too low on average. Works between other compounds, and the distance, are unchecked. About a fifth of the library was added after this comparison: most of its magnets, ordered alloys and semimetals, every crystal of over 24 atoms, and those with Pr, Nd or a noble gas.", "properties": {"work of separation": {"bar": "missed, with an error in a change of 1.18 J/m², against a bar of 0.45 and 1.44 for predicting no change", "least_change_taken_as_resolved": "1.45 J/m²"}, "contact potential": {"bar": "missed, with an error in a change of 0.41 eV, against a bar of 0.30 and 0.82 for predicting no change", "least_change_taken_as_resolved": "0.45 eV"}}}, "warnings": ["Nothing tests how far the two crystals would react in time, or whether this interface could be grown. Other faces, endings or oxygen contents can give very different values."], "substrate": {"formula": "Ni2B", "space_group": "I4/mcm", "lattice_lengths_A": [4.922, 4.922, 4.195], "face": "(110)", "cells_in_the_ending": 1, "outer_planes_before_relaxing": "Ni₂, Ni at 1.2 Å, B₂ at 1.7 Å, Ni at 2.3 Å", "on_the_relaxed_bare_face": "each element's outermost atom lies at a depth of 0.0 Å for Ni and 1.6 Å for B", "bare_work_function_eV": 4.77}, "film": {"formula": "Ti3InN", "space_group": "Pm-3m", "lattice_lengths_A": [4.179, 4.179, 4.179], "face": "(100)", "cells_in_the_ending": 1, "outer_planes_before_relaxing": "Ti₂N, TiIn at 2.1 Å", "on_the_relaxed_bare_face": "each element's outermost atom lies at a depth of 0.0 Å for N, 0.3 Å for Ti and 2.2 Å for In", "note": "The lattice lengths are the unstrained crystal's, and the bare levels the strained film's.", "bare_work_function_eV": 3.67}, "fit": "5 cells of Ti₃InN(100) on 6 of Ni₂B(110), with [010] along [001], in 87.6 Å² and 219 atoms; the film is strained by +0.4% and +0.0% in the plane and +0.0% along its normal", "values": {"work_of_separation_J_per_m2": 4.05, "shortest_distance_across_A": 1.99, "contact_potential_eV": -1.1}, "standard_errors": {}, "definitions": {"work_of_separation_J_per_m2": "The energy to part the interface into two relaxed slabs, with the film still strained.", "shortest_distance_across_A": "The shortest distance between an atom of the substrate and one of the film.", "contact_potential_eV": "The film's work function less the substrate's, on the bare faces that join."}, "search": ["the learned potential PET-MAD, with D3's dispersion, relaxed 32 placings of 4 pairs of endings, and has a work of separation of 4.44 J/m² for this one", "Ni₂B ends, before relaxing and in one cell of its face, in Ni₂, Ni at 1.2 Å, B₂ at 1.7 Å, Ni at 2.3 Å", "Ti₃InN ends, before relaxing and in one cell of its face, in Ti₂N, TiIn at 2.1 Å"], "other_endings": ["in the same DFT with Ni₂B ending in Ni, B₂ at 0.6 Å, Ni at 1.1 Å, Ni₂ at 2.3 Å, which ranks 0.21 J/m² behind: contact potential −1.09 eV and work of separation 3.84 J/m², with a bare work function of 4.75 eV for Ni₂B and N–Ni nearest across (its joined cell's furthest atom, of Ti, moved 0.56 Å)", "in the same DFT with Ti₃InN ending in TiIn, Ti₂N at 2.1 Å, which ranks 0.42 J/m² behind: contact potential −0.46 eV and work of separation 3.58 J/m², with a bare work function of 4.31 eV for Ti₃InN and Ti–Ni nearest across (its joined cell's furthest atom, of Ti, moved 0.42 Å)"], "bonding": "shortest distance across 1.99 Å (N–Ni, the film's atom first); contacts within 1.17 times their covalent radii and 0.7 Å of both atoms' shortest: N–Ni 4.6 per nm² at 1.99–2.01 Å, Ti–Ni 29.7 per nm² at 2.25–2.81 Å", "structure": {"cell_A": [[2.165, 3.593, 0.0], [-17.887, 10.779, 0.0], [0.0, 0.0, 38.4]], "symbols": "Ni B B Ni Ni Ni Ni B B Ni Ni Ni Ni B B Ni Ni Ni Ni B B Ni Ni Ni Ni B B Ni Ni Ni Ni B B Ni Ni Ni Ni B B Ni Ni Ni Ni B B Ni Ni Ni Ni B B Ni Ni Ni Ni B B Ni Ni Ni Ni B B Ni Ni Ni Ni B B Ni Ni Ni Ni B B Ni Ni Ni Ni B B Ni Ni Ni Ni B B Ni Ni Ni Ni B B Ni Ni Ni Ni B B Ni Ni Ni Ni B B Ni Ni Ni Ni B B Ni Ni Ni Ni B B Ni Ni Ni Ni B B Ni Ni Ni Ni B B Ni Ni Ni Ni B B Ni Ni Ni Ni B B Ni Ni Ni Ti In Ti Ti N Ti In Ti Ti N Ti In Ti Ti N Ti In Ti Ti N Ti In Ti Ti N Ti In Ti Ti N Ti In Ti Ti N Ti In Ti Ti N Ti In Ti Ti N Ti In Ti Ti N Ti In Ti Ti N Ti In Ti Ti N Ti In Ti Ti N Ti In Ti Ti N Ti In Ti Ti N", "substrate_atoms": 144, "positions_from_the_learned_potential_A": [[-12.33, 9.88, 6.64], [-10.31, 9.87, 7.14], [-11.38, 8.09, 7.14], [-9.35, 8.08, 7.63], [-13.34, 10.48, 8.87], [-11.33, 9.27, 8.88], [-9.35, 8.08, 10.02], [-11.39, 8.08, 10.6], [-10.3, 9.88, 10.6], [-12.33, 9.88, 11.16], [-10.36, 8.69, 12.34], [-8.35, 7.48, 12.34], [-12.33, 9.88, 13.51], [-10.3, 9.88, 14.08], [-11.38, 8.08, 14.08], [-9.36, 8.09, 14.61], [-13.34, 10.49, 15.84], [-11.33, 9.28, 15.84], [-9.32, 8.06, 16.9], [-11.46, 8.02, 17.52], [-10.28, 9.97, 17.52], [-12.33, 9.88, 18.28], [-10.31, 8.66, 18.98], [-8.37, 7.49, 19.23], [-14.23, 13.47, 6.64], [-14.37, 9.87, 7.14], [-13.28, 11.68, 7.14], [-11.25, 11.67, 7.63], [-15.24, 14.08, 8.87], [-13.23, 12.87, 8.88], [-13.42, 8.08, 10.02], [-13.28, 11.67, 10.6], [-14.36, 9.88, 10.6], [-16.4, 9.88, 11.16], [-14.42, 8.69, 12.34], [-12.41, 7.48, 12.34], [-16.4, 9.88, 13.51], [-14.36, 9.88, 14.08], [-13.28, 11.68, 14.08], [-11.25, 11.68, 14.64], [-17.4, 10.49, 15.79], [-15.4, 9.28, 15.79], [-13.42, 8.08, 17.0], [-13.21, 11.74, 17.52], [-14.38, 9.79, 17.52], [-14.27, 13.5, 18.18], [-14.61, 8.81, 19.47], [-10.05, 10.95, 19.46], [-6.37, 6.28, 6.64], [-4.34, 6.28, 7.14], [-5.42, 4.5, 7.14], [-3.39, 4.49, 7.63], [-7.38, 6.89, 8.87], [-5.37, 5.68, 8.88], [-3.39, 4.49, 10.02], [-5.42, 4.49, 10.6], [-4.34, 6.29, 10.6], [-6.37, 6.29, 11.16], [-4.39, 5.1, 12.34], [-2.39, 3.89, 12.34], [-6.37, 6.29, 13.51], [-4.34, 6.29, 14.08], [-5.42, 4.49, 14.08], [-3.39, 4.49, 14.67], [-7.36, 6.88, 15.78], [-5.36, 5.68, 15.82], [-3.39, 4.49, 17.07], [-5.37, 4.53, 17.59], [-4.35, 6.22, 17.59], [-6.41, 6.31, 18.21], [-4.52, 5.17, 19.46], [-2.26, 3.81, 19.46], [-8.27, 9.88, 6.64], [-8.41, 6.28, 7.14], [-7.32, 8.09, 7.14], [-5.29, 8.08, 7.63], [-9.28, 10.48, 8.87], [-7.27, 9.27, 8.88], [-7.45, 4.49, 10.02], [-7.32, 8.08, 10.6], [-8.4, 6.29, 10.6], [-8.27, 9.88, 11.16], [-8.46, 5.1, 12.34], [-6.45, 3.89, 12.34], [-10.43, 6.29, 13.51], [-8.4, 6.29, 14.08], [-7.32, 8.08, 14.08], [-5.28, 8.08, 14.61], [-11.43, 6.89, 15.79], [-9.43, 5.68, 15.79], [-5.31, 8.1, 16.92], [-7.32, 8.07, 17.52], [-8.39, 6.29, 17.52], [-8.23, 9.85, 18.18], [-6.29, 8.69, 19.25], [-4.39, 7.54, 19.06], [-0.41, 2.69, 6.64], [-16.27, 13.46, 7.14], [-17.34, 11.68, 7.14], [-15.31, 11.67, 7.63], [-1.42, 3.3, 8.87], [0.6, 2.09, 8.88], [-15.31, 11.68, 10.02], [0.54, 0.9, 10.6], [1.62, 2.7, 10.6], [-0.41, 2.69, 11.16], [-16.32, 12.28, 12.34], [-14.31, 11.07, 12.34], [-0.41, 2.69, 13.51], [1.62, 2.69, 14.08], [0.54, 0.9, 14.08], [-15.31, 11.67, 14.61], [-1.42, 3.3, 15.82], [0.58, 2.1, 15.79], [-15.34, 11.69, 16.9], [0.54, 0.91, 17.52], [1.62, 2.69, 17.52], [-0.37, 2.67, 18.21], [-16.29, 12.26, 19.23], [-14.35, 11.1, 18.98], [-2.31, 6.28, 6.64], [-2.44, 2.68, 7.14], [-1.35, 4.5, 7.14], [0.68, 4.49, 7.63], [-3.31, 6.89, 8.87], [-1.3, 5.68, 8.88], [-1.49, 0.9, 10.02], [-1.36, 4.49, 10.6], [-2.44, 2.7, 10.6], [-2.31, 6.29, 11.16], [-2.49, 1.5, 12.34], [1.68, 3.89, 12.34], [-4.47, 2.69, 13.51], [-2.44, 2.69, 14.08], [-1.36, 4.49, 14.08], [0.66, 4.5, 14.61], [-3.31, 6.89, 15.87], [-3.47, 2.09, 15.87], [0.7, 4.47, 16.92], [-1.42, 4.45, 17.58], [-2.43, 2.77, 17.58], [-2.31, 6.28, 18.4], [-0.23, 5.04, 19.05], [-0.49, 0.29, 19.26], [-15.9, 12.03, 31.57], [1.28, 4.12, 31.76], [-14.82, 13.82, 29.64], [0.19, 2.33, 29.64], [-15.91, 12.03, 29.52], [-15.9, 12.03, 27.49], [1.28, 4.12, 27.5], [-14.87, 13.85, 25.4], [0.2, 2.33, 25.4], [-15.92, 12.04, 25.35], [-15.96, 12.06, 23.25], [-0.89, 0.54, 23.2], [-16.82, 10.14, 20.82], [0.06, 2.41, 20.87], [-15.88, 12.01, 21.21], [-12.33, 9.87, 31.57], [-13.03, 12.75, 31.76], [-11.24, 11.67, 29.64], [-14.12, 10.95, 29.64], [-12.33, 9.87, 29.52], [-12.32, 9.87, 27.49], [-13.03, 12.75, 27.5], [-13.4, 8.08, 25.45], [-14.15, 10.97, 25.44], [-12.32, 9.88, 25.52], [-12.32, 9.88, 23.54], [-15.24, 9.19, 23.36], [-11.25, 11.68, 21.3], [-13.99, 10.88, 21.19], [-12.33, 9.88, 21.59], [-8.75, 7.72, 31.57], [-9.46, 10.59, 31.76], [-7.67, 9.51, 29.64], [-10.54, 8.8, 29.64], [-8.75, 7.71, 29.52], [-8.74, 7.72, 27.49], [-9.45, 10.59, 27.5], [-9.78, 5.9, 25.4], [-10.5, 8.78, 25.44], [-8.73, 7.71, 25.35], [-8.69, 7.68, 23.24], [-11.57, 6.98, 23.36], [-10.01, 6.03, 20.81], [-10.66, 8.88, 21.19], [-8.78, 7.74, 21.21], [-5.17, 5.56, 31.57], [-5.88, 8.44, 31.76], [-4.09, 7.35, 29.64], [-6.96, 6.64, 29.64], [-5.17, 5.56, 29.52], [-5.17, 5.56, 27.49], [-5.88, 8.44, 27.5], [-4.15, 7.39, 25.44], [-6.96, 6.64, 25.4], [-5.17, 5.56, 25.44], [-5.23, 5.6, 23.41], [-8.04, 4.85, 23.2], [-6.05, 3.65, 21.21], [-6.82, 6.56, 20.86], [-5.13, 5.54, 21.32], [-1.59, 3.4, 31.57], [-2.3, 6.28, 31.76], [-0.51, 5.2, 29.64], [-3.38, 4.48, 29.64], [-1.6, 3.4, 29.52], [-1.59, 3.4, 27.49], [-2.3, 6.28, 27.5], [-0.45, 5.16, 25.44], [-3.38, 4.48, 25.45], [-1.59, 3.4, 25.44], [-1.53, 3.37, 23.4], [-4.46, 2.69, 23.47], [-2.88, 1.74, 21.21], [-3.38, 4.49, 21.54], [-1.64, 3.43, 21.32]], "relaxed_positions_A": [[-12.33, 9.88, 6.64], [-10.31, 9.87, 7.14], [-11.38, 8.09, 7.14], [-9.35, 8.08, 7.63], [-13.34, 10.48, 8.87], [-11.33, 9.27, 8.88], [-9.35, 8.08, 10.02], [-11.39, 8.08, 10.6], [-10.3, 9.88, 10.6], [-12.33, 9.88, 11.16], [-10.36, 8.69, 12.34], [-8.35, 7.48, 12.34], [-12.33, 9.88, 13.51], [-10.3, 9.88, 14.08], [-11.38, 8.08, 14.08], [-9.35, 8.08, 14.62], [-13.34, 10.48, 15.84], [-11.33, 9.28, 15.84], [-9.33, 8.07, 16.92], [-11.45, 8.02, 17.52], [-10.27, 9.97, 17.53], [-12.33, 9.88, 18.27], [-10.31, 8.66, 18.98], [-8.37, 7.49, 19.23], [-14.23, 13.47, 6.64], [-14.37, 9.87, 7.14], [-13.28, 11.68, 7.14], [-11.25, 11.67, 7.63], [-15.24, 14.08, 8.87], [-13.23, 12.87, 8.88], [-13.42, 8.08, 10.02], [-13.28, 11.67, 10.6], [-14.36, 9.88, 10.6], [-16.4, 9.88, 11.16], [-14.42, 8.69, 12.34], [-12.41, 7.48, 12.34], [-16.4, 9.88, 13.51], [-14.36, 9.88, 14.08], [-13.28, 11.68, 14.08], [-11.25, 11.68, 14.65], [-17.4, 10.48, 15.79], [-15.4, 9.28, 15.8], [-13.41, 8.08, 17.03], [-13.21, 11.74, 17.53], [-14.39, 9.79, 17.53], [-14.29, 13.51, 18.2], [-14.67, 8.84, 19.49], [-9.99, 10.92, 19.49], [-6.37, 6.28, 6.64], [-4.34, 6.28, 7.14], [-5.42, 4.5, 7.14], [-3.39, 4.49, 7.63], [-7.38, 6.89, 8.87], [-5.37, 5.68, 8.88], [-3.39, 4.49, 10.02], [-5.42, 4.49, 10.6], [-4.34, 6.29, 10.6], [-6.37, 6.29, 11.16], [-4.39, 5.1, 12.34], [-2.39, 3.89, 12.34], [-6.37, 6.29, 13.51], [-4.34, 6.29, 14.08], [-5.42, 4.49, 14.08], [-3.39, 4.49, 14.67], [-7.35, 6.88, 15.8], [-5.36, 5.68, 15.83], [-3.39, 4.49, 17.04], [-5.36, 4.53, 17.57], [-4.34, 6.21, 17.57], [-6.4, 6.31, 18.23], [-4.52, 5.17, 19.46], [-2.26, 3.81, 19.46], [-8.27, 9.88, 6.64], [-8.41, 6.28, 7.14], [-7.32, 8.09, 7.14], [-5.29, 8.08, 7.63], [-9.28, 10.48, 8.87], [-7.27, 9.27, 8.88], [-7.45, 4.49, 10.02], [-7.32, 8.08, 10.6], [-8.4, 6.29, 10.6], [-8.27, 9.88, 11.16], [-8.46, 5.1, 12.34], [-6.45, 3.89, 12.34], [-10.43, 6.29, 13.51], [-8.4, 6.29, 14.08], [-7.32, 8.08, 14.08], [-5.28, 8.08, 14.62], [-11.43, 6.89, 15.8], [-9.43, 5.68, 15.79], [-5.31, 8.09, 16.94], [-7.31, 8.07, 17.52], [-8.39, 6.28, 17.52], [-8.21, 9.84, 18.2], [-6.27, 8.68, 19.3], [-4.37, 7.53, 19.05], [-0.41, 2.69, 6.64], [-16.27, 13.46, 7.14], [-17.34, 11.68, 7.14], [-15.31, 11.67, 7.63], [-1.42, 3.3, 8.87], [0.6, 2.09, 8.88], [-15.31, 11.68, 10.02], [0.54, 0.9, 10.6], [1.62, 2.7, 10.6], [-0.41, 2.69, 11.16], [-16.32, 12.28, 12.34], [-14.31, 11.07, 12.34], [-0.41, 2.69, 13.51], [1.62, 2.69, 14.08], [0.54, 0.9, 14.08], [-15.31, 11.68, 14.62], [-1.42, 3.31, 15.83], [0.58, 2.1, 15.8], [-15.34, 11.69, 16.92], [0.53, 0.91, 17.52], [1.61, 2.7, 17.52], [-0.38, 2.67, 18.23], [-16.3, 12.27, 19.23], [-14.35, 11.1, 18.99], [-2.31, 6.28, 6.64], [-2.44, 2.68, 7.14], [-1.35, 4.5, 7.14], [0.68, 4.49, 7.63], [-3.31, 6.89, 8.87], [-1.3, 5.68, 8.88], [-1.49, 0.9, 10.02], [-1.36, 4.49, 10.6], [-2.44, 2.7, 10.6], [-2.31, 6.29, 11.16], [-2.49, 1.5, 12.34], [1.68, 3.89, 12.34], [-4.47, 2.69, 13.51], [-2.44, 2.69, 14.08], [-1.36, 4.49, 14.08], [0.67, 4.5, 14.62], [-3.3, 6.89, 15.86], [-3.47, 2.09, 15.86], [0.69, 4.48, 16.94], [-1.42, 4.45, 17.57], [-2.44, 2.77, 17.57], [-2.31, 6.29, 18.39], [-0.25, 5.05, 19.05], [-0.5, 0.3, 19.31], [-15.91, 12.03, 31.6], [1.27, 4.13, 31.79], [-14.83, 13.83, 29.67], [0.19, 2.33, 29.67], [-15.91, 12.03, 29.55], [-15.9, 12.03, 27.52], [1.27, 4.13, 27.53], [-14.86, 13.85, 25.42], [0.21, 2.32, 25.46], [-15.92, 12.04, 25.39], [-15.97, 12.07, 23.26], [-0.87, 0.52, 23.22], [-16.79, 10.12, 20.82], [0.08, 2.4, 20.87], [-15.91, 12.03, 21.19], [-12.33, 9.87, 31.6], [-13.04, 12.75, 31.79], [-11.25, 11.67, 29.67], [-14.12, 10.96, 29.67], [-12.33, 9.87, 29.55], [-12.33, 9.88, 27.52], [-13.04, 12.75, 27.53], [-13.41, 8.08, 25.46], [-14.15, 10.97, 25.44], [-12.33, 9.88, 25.52], [-12.33, 9.88, 23.53], [-15.24, 9.18, 23.35], [-11.25, 11.67, 21.26], [-14.01, 10.89, 21.2], [-12.33, 9.88, 21.56], [-8.75, 7.72, 31.6], [-9.46, 10.6, 31.79], [-7.67, 9.51, 29.67], [-10.54, 8.8, 29.67], [-8.76, 7.72, 29.55], [-8.75, 7.72, 27.52], [-9.46, 10.6, 27.53], [-9.8, 5.9, 25.42], [-10.51, 8.78, 25.44], [-8.74, 7.71, 25.39], [-8.69, 7.69, 23.25], [-11.58, 6.98, 23.35], [-10.04, 6.05, 20.82], [-10.65, 8.86, 21.2], [-8.75, 7.72, 21.19], [-5.18, 5.56, 31.6], [-5.88, 8.44, 31.79], [-4.09, 7.36, 29.67], [-6.97, 6.64, 29.67], [-5.18, 5.56, 29.55], [-5.17, 5.56, 27.52], [-5.88, 8.44, 27.53], [-4.15, 7.4, 25.47], [-6.98, 6.65, 25.46], [-5.18, 5.57, 25.45], [-5.29, 5.64, 23.42], [-8.07, 4.86, 23.22], [-6.07, 3.66, 21.24], [-6.85, 6.57, 20.87], [-5.13, 5.54, 21.31], [-1.6, 3.41, 31.6], [-2.31, 6.28, 31.79], [-0.52, 5.2, 29.67], [-3.39, 4.49, 29.67], [-1.6, 3.41, 29.55], [-1.6, 3.41, 27.52], [-2.3, 6.28, 27.53], [-0.45, 5.17, 25.47], [-3.38, 4.49, 25.42], [-1.59, 3.41, 25.45], [-1.48, 3.34, 23.42], [-4.47, 2.69, 23.48], [-2.87, 1.73, 21.24], [-3.39, 4.49, 21.56], [-1.64, 3.44, 21.31]], "largest_force_eV_per_A": 0.024}, "run_times": ["structure search with the learned potential PET-MAD and D3 (219 atoms): 359 s on 16 vCPUs (Intel Xeon).", "r²SCAN+rVV10 relaxation of a slab in our DFT code, 7 runs (75 to 219 atoms): 161 to 1,585 s each on 16 vCPUs (AMD EPYC).", "r²SCAN+rVV10 single point of a slab in our DFT code, 3 runs (219 atoms): 436 to 675 s each on 60 vCPUs (Intel Xeon).", "r²SCAN+rVV10 single point of a slab in our DFT code, 4 runs (75 to 144 atoms): 91 to 321 s each on 16 vCPUs (AMD EPYC)."]}